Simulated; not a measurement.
{"subject": "Segregation of S to the coincidence interface of Cu(111) with N-terminated TiN(111)", "series": ["Guests at the coincidence interface of Cu(111) with N-terminated TiN(111), in which the guest changes", "S at the interfaces of Cu (fcc), in which the other material or the faces that meet changes"], "method": "Plane-wave PAW r²SCAN, at a cutoff of 510 eV, with no spin–orbit coupling, zero-point energy or entropy. The periodic cell has 147 sites and one guest for every 0.66 nm² of the interface, 8.8 Å from its images. Its size is fixed, and its second interface, whose atoms are held, is 14.0 Å away across the Cu. The learned potential PET-MAD proposed forms at the interface from 49 starts. r²SCAN relaxed 5 of those forms, mostly the likeliest to be lowest. The perfect crystal, in a cell of 108 sites, was searched likewise. The starts had the guest both on sites and in holes, and an atom that it replaces goes to the perfect crystal. A guest beside a vacancy wasn't tried, and a large one may lie lower there. Nor was it tried on the sites of the TiN or inside that, where it may lie lower. Relaxations ran to 0.015 eV/Å, looser than the program's default, on 6 k-points with a Gaussian smearing of 0.25 eV. Each energy is a single point on 36 k-points, at a smearing of 0.15 eV, with a search for lower electronic states, extrapolated to no smearing. In those the program solves a few k-points and interpolates to the rest, which isn't its default, and the search's trials take a coarser mesh. The other cells' meshes are about as dense. The other methods are such single points on r²SCAN's lowest structures, scaled to their own volume of Cu: PBEsol (480 eV, lengths × 0.9964) and RPBE (480 eV, lengths × 1.0269). Neighbours are an element's atoms up to 1.25 times as far as its nearest. A segregation energy is a form's energy less that of the guest's lowest form in the perfect crystal, so a negative one means that the interface binds it. Whether the guest would dissolve or precipitate isn't tested.", "known_errors": "In our tests on 6 cases at interfaces, twice the area moved the lowest segregation energy by 0.04 eV on average (8% of the mean size, and at most 0.11 eV), and the change in the work of separation by 0.07 eV on average (8% of the mean size, and at most 0.18 eV). Harder searches on other potentials found a form over 0.05 eV lower, in the bulk or at the interface, in none of 20 random cases, and on the faces in 4 of 20. None of those tests had a compound wire or SiO2. ", "lab_check": "Too few measurements could be compared to pass or fail our segregation energies at interfaces. Against the only one, a loosely measured enthalpy at Al's interface with Al₂O₃, r²SCAN bound the guest too weakly, by 57% of the measured size.", "clean_interface": {"method": "r²SCAN", "surface_cells_of_wire_and_partner": [4, 3], "angle_between_their_shortest_lattice_vectors_deg": 30.0, "wire_strain_percent": 0, "partner_principal_strains_percent": [-2.4, -2.4], "wire_thickness_A": 14.0, "partner_thickness_A": 8.9, "wire_atoms_in_a_full_layer": 12, "wire_atoms_added_at_the_interface": 0, "wires_outer_layers": [{"atoms": 12, "spacing_from_the_partners_first_layer_A": 1.69}], "pairs_across_the_interface": {"Cu-N": {"shortest_A": 1.9, "within_2.44_A": {"pairs_per_nm2": 31.6, "mean_A": 2.13}}, "Cu-Ti": {"shortest_A": 2.81, "within_3.5_A": {"pairs_per_nm2": 27.1, "mean_A": 3.06}}}, "work_of_separation_J_m2": 2.07, "work_of_parting_one_layer_within_the_wire_J_m2": 3.47, "found_by": "learned potentials' searches over translations and the number of the wire's atoms, with the lowest forms relaxed in r²SCAN. The orientation and termination were chosen, and the interface was kept sharp."}, "in_the_perfect_crystal": [{"form": "in place of Cu", "r²SCAN": {"site_without_the_guest": {"neighbours": "12 Cu at a mean 2.53 Å", "Voronoi_volume_A3": 11.4}, "guest_to_neighbours_A": {"Cu": [2.55, 2.55, 2.56, 2.56, 2.56, 2.56, 2.57, 2.57, 2.57, 2.57, 2.57, 2.57]}, "guest_Voronoi_volume_A3": 11.9, "largest_move_of_the_host_A": 0.04, "guest_Bader_charge_e": -0.75}}, {"form": "interstitial", "r²SCAN": {"nearest_site_of_the_clean_cell_A": 1.49, "guest_to_neighbours_A": {"Cu": [2.08, 2.13, 2.13, 2.14, 2.14, 2.23]}, "guest_Voronoi_volume_A3": 9.6, "largest_move_of_the_host_A": 0.59, "guest_Bader_charge_e": -0.79, "above_the_lowest_eV": 1.96}}], "at_the_interface": [{"form": "in place of Cu, 1.0 Å from the plane (the tightest site)", "such_places_per_nm2": 4.52, "r²SCAN": {"site_without_the_guest": {"neighbours": "1 N at a mean 1.90 Å and 9 Cu at a mean 2.50 Å", "Voronoi_volume_A3": 10.6}, "guest_off_that_site_A": 0.37, "guest_to_neighbours_A": {"Cu": [2.26, 2.26, 2.26, 2.56, 2.56, 2.56, 2.62, 2.62, 2.62], "N": [2.4]}, "guest_Voronoi_volume_A3": 11.2, "largest_move_of_the_host_A": 0.13, "guest_Bader_charge_e": -0.68, "segregation_energy_eV": -0.07}}, {"form": "in place of Cu, 1.4 Å from the plane", "such_places_per_nm2": 13.55, "r²SCAN": {"site_without_the_guest": {"neighbours": "2 N at a mean 2.17 Å, 9 Cu at a mean 2.53 Å and 3 Ti at a mean 3.28 Å", "Voronoi_volume_A3": 10.9}, "guest_off_that_site_A": 0.61, "guest_to_neighbours_A": {"Cu": [2.22, 2.24, 2.24, 2.54, 2.54, 2.57, 2.58, 2.64, 2.65], "N": [2.76, 2.77, 3.41]}, "guest_Voronoi_volume_A3": 11.6, "largest_move_of_the_host_A": 0.18, "guest_Bader_charge_e": -0.68, "segregation_energy_eV": -0.05}}, {"form": "in place of Cu, 2.9 Å from the plane", "such_places_per_nm2": 13.55, "r²SCAN": {"site_without_the_guest": {"neighbours": "12 Cu at a mean 2.52 Å", "Voronoi_volume_A3": 11.4}, "guest_to_neighbours_A": {"Cu": [2.35, 2.48, 2.51, 2.53, 2.53, 2.59, 2.59, 2.6, 2.6, 2.61, 2.63, 2.66]}, "guest_Voronoi_volume_A3": 11.8, "largest_move_of_the_host_A": 0.09, "guest_Bader_charge_e": -0.74, "segregation_energy_eV": 0.14}}, {"form": "in place of Cu, 2.9 Å from the plane (the roomiest site)", "such_places_per_nm2": 4.52, "r²SCAN": {"site_without_the_guest": {"neighbours": "12 Cu at a mean 2.53 Å", "Voronoi_volume_A3": 11.5}, "guest_to_neighbours_A": {"Cu": [2.39, 2.39, 2.39, 2.55, 2.57, 2.57, 2.58, 2.58, 2.6, 2.8, 2.8, 2.81]}, "guest_Voronoi_volume_A3": 12.0, "largest_move_of_the_host_A": 0.07, "guest_Bader_charge_e": -0.72, "segregation_energy_eV": 0.29}}, {"form": "interstitial, 1.7 Å from the plane", "such_places_per_nm2": 13.55, "r²SCAN": {"nearest_site_of_the_clean_cell_A": 1.05, "guest_to_neighbours_A": {"Cu": [2.12, 2.12, 2.14, 2.2, 2.28, 2.48, 2.57, 2.58]}, "guest_Voronoi_volume_A3": 10.1, "largest_move_of_the_host_A": 1.15, "guest_Bader_charge_e": -0.77, "segregation_energy_eV": 1.58}}], "lowest_form": {"segregation_energy_eV": {"r²SCAN": -0.07, "PBEsol": -0.02, "RPBE": -0.13}, "agreement": "In r²SCAN and RPBE the interface binds the guest. In PBEsol the value is within 0.05 eV of zero. They span 0.11 eV, or 85% of the largest."}, "cohesion": {"method": "The cell is parted between its two materials by 13 Å of vacuum, with a dipole correction, and relaxed. The change in the work of separation is the guest's energy on the faces less that in its lowest form at the interface (Rice and Wang's measure), so a positive one strengthens it and a negative one embrittles it. This is ideal brittle parting, with no plasticity, and it matters only as far as the guest gathers there. r²SCAN relaxed 8 forms on the faces, all but one from the potential. The two materials stay joined at the cell's second interface.", "lab_check": "This sort missed its lab check, of the sign of a guest's effect on adhesion. With the guest in the lowest form that counted on either face, r²SCAN (in some cases r²SCAN+rVV10) had the right sign in 12 of 13 cases where it lowers a measured adhesion, and in 6 of 11 where it raises one (3 of 11 before we found values on oxides' faces unsound, and stopped counting them). With the guest kept on the wire's face those were 9 of 13 and 9 of 11. Most of the measurements are loose, and a bare face can be far more reactive than a real one.", "with_the_guest_on_the_face_of_the_wire": {"form": "added, 1.6 Å beyond the outermost plane of the face of Cu", "r²SCAN": {"guest_to_neighbours_A": {"Cu": [2.21, 2.21, 2.21]}, "largest_move_of_the_host_A": 0.12, "guest_Bader_charge_e": -0.64, "change_in_work_function_eV": 0.31, "segregation_energy_eV": -2.21}, "change_in_work_of_separation_eV_per_guest": {"r²SCAN": -2.14, "PBEsol": -1.94, "RPBE": -1.87}}, "with_the_guest_on_the_face_of_the_other_material": {"form": "added, 1.2 Å beyond the outermost plane of the face of TiN", "r²SCAN": {"guest_to_neighbours_A": {"N": [1.67, 1.67]}, "largest_move_of_the_host_A": 0.29, "guest_Bader_charge_e": 1.2, "change_in_work_function_eV": -1.33}}}, "structure": {"about": "The lowest form at the interface, relaxed in r²SCAN, in Å, from the guest outwards. The interface is normal to z.", "cell": [[7.585, 4.379, 0.0], [-7.585, 4.379, 0.0], [0.0, 0.0, 22.909]], "atoms": "S 0.00 0.00 0.00; Cu 0.00 -1.53 -1.67; Cu -1.32 0.77 -1.67; Cu 1.32 0.76 -1.67; N 0.00 0.00 2.40; Cu 1.25 2.17 0.53; Cu -2.50 0.00 0.53; Cu 1.25 -2.17 0.53; Cu 2.57 0.00 0.51; Cu -1.29 2.22 0.51; Cu -1.28 -2.23 0.51; Cu 0.00 2.95 -1.57; Cu -2.56 -1.48 -1.57; Cu 2.56 -1.48 -1.57; N 0.00 2.90 2.13; N 2.51 -1.46 2.13; N -2.52 -1.45 2.13; N 2.52 1.46 2.12; N -2.52 1.45 2.12; N 0.00 -2.91 2.12; Ti 0.84 1.46 3.24; Ti 0.84 -1.46 3.24; Ti -1.68 0.00 3.24; Cu -1.27 -0.73 -3.68; Cu 1.27 -0.73 -3.68; Cu 0.00 1.47 -3.68; Cu -3.78 0.72 -1.59; Cu 2.52 2.92 -1.59; Cu 1.27 -3.64 -1.59; Cu 3.79 0.74 -1.59; Cu -3.80 -2.16 0.51; Cu -3.81 2.17 0.51; Ti 3.36 0.00 3.21; Ti -1.68 2.91 3.21; Ti -1.68 -2.91 3.21; Cu 2.54 1.47 -3.67; Cu 0.00 -2.94 -3.67; Cu -2.54 1.47 -3.67; N -0.85 1.47 4.55; N 1.70 0.00 4.56; N -0.85 -1.47 4.55; Cu 5.06 0.00 0.37; Cu -5.06 0.00 0.37; Cu -2.52 -2.92 -3.65; Cu -1.27 3.64 -3.65; Cu 3.79 -0.72 -3.65; Cu -3.79 -0.72 -3.65; Cu 2.52 -2.92 -3.65; Cu 1.27 3.64 -3.65; Ti -4.21 -1.47 3.20; Ti -4.21 1.47 3.20; Cu 5.05 -1.46 -1.59; N 5.06 0.00 2.27; N -5.06 0.00 2.27; N 1.69 2.92 4.54; N 1.69 -2.92 4.54; N -3.38 0.00 4.54; Cu 0.00 0.00 -5.73; Ti 0.00 0.00 5.79; Cu 1.26 -2.19 -5.72; Cu -2.53 0.00 -5.72; Cu 1.27 2.19 -5.72; Cu -1.26 -2.19 -5.72; Cu -1.27 2.19 -5.72; Cu 2.53 0.00 -5.73; N 4.21 1.46 4.53; N 4.21 -1.46 4.53; Ti 2.53 1.46 5.77; Ti 0.00 2.92 5.77; Ti 2.53 -1.46 5.77; Ti -2.53 -1.46 5.77; Ti 0.00 -2.93 5.77; Ti -2.54 1.46 5.77; Cu 6.33 0.72 -1.59; Cu -3.79 -2.19 -5.71; Cu 3.79 -2.19 -5.71; Cu 0.00 4.37 -5.71; N 0.84 1.46 6.99; N 0.84 -1.46 6.99; N -1.69 0.00 6.99; Ti -6.75 0.00 3.20; Cu -7.56 -0.01 0.51; Cu -5.06 0.00 -5.71; Cu 5.06 0.00 -5.71; Ti 5.05 0.00 5.76; Ti -5.06 0.00 5.77; N 3.37 0.00 6.99; N -1.69 2.92 6.99; N -1.69 -2.92 6.99; Cu 0.00 -1.47 -7.78; Cu -1.27 0.73 -7.78; Cu 1.27 0.73 -7.78; N 6.74 0.00 4.53; Cu 2.52 -1.46 -7.76; Cu 0.00 2.92 -7.76; Cu -2.53 -1.46 -7.76; N -4.22 1.46 6.99; N -4.21 -1.46 6.99; Ti 1.69 0.00 8.31; Ti -0.85 -1.46 8.31; Ti -0.85 1.47 8.31; Cu 2.53 2.92 -7.77; Cu 1.26 -3.65 -7.77; Cu -3.79 0.73 -7.77; Cu 3.79 0.73 -7.77; Ti 1.68 2.91 8.31; Ti 1.68 -2.91 8.31; Ti -3.37 0.00 8.31; N 0.00 0.00 9.26; Cu 5.05 -1.46 -7.77; Ti 4.21 1.47 8.31; Ti 4.21 -1.47 8.31; N -6.75 0.00 6.99; N 2.53 1.46 9.39; N 0.00 -2.92 9.39; N -2.53 1.46 9.39; N 2.53 -1.46 9.40; N 0.00 2.92 9.40; N -2.53 -1.46 9.40; Cu 1.27 -0.74 -9.82; Cu 0.00 1.47 -9.82; Cu -1.28 -0.73 -9.82; Cu 6.32 0.73 -7.77; Cu 2.53 1.46 -9.86; Cu -2.53 1.46 -9.86; Cu 0.00 -2.92 -9.86; Cu 3.77 -0.73 -9.82; Cu -1.26 3.64 -9.82; Cu -2.52 -2.91 -9.82; N 5.05 0.00 9.26; Cu 1.25 3.65 -9.82; Cu 2.53 -2.91 -9.82; N -5.06 0.00 9.26; Cu -3.79 -0.74 -9.82; Ti 6.75 0.00 8.31; Cu 0.00 0.00 11.15; Cu 2.50 0.00 11.00; Cu -1.26 2.17 11.00; Cu -1.25 -2.17 11.00; Cu 1.28 2.21 11.00; Cu 1.27 -2.21 11.00; Cu -2.55 0.00 11.00; Cu 3.80 2.17 11.00; Cu 3.80 -2.17 11.00; Cu 5.05 0.00 11.15; Cu -5.06 0.00 11.15; Cu 7.56 0.00 11.00"}, "run_times": ["relaxations with the learned potential PET-MAD, which propose the guest's sites, 3 runs (108 to 147 atoms): 130 to 365 s each on 16 vCPUs (AMD EPYC).", "r²SCAN relaxation, 12 runs (108 to 148 atoms): 95 to 990 s each on 8 vCPUs (AMD EPYC, Intel Xeon).", "r²SCAN single point, with a search for lower electronic states, in the DFT code, 11 runs (108 to 148 atoms): 35 to 88 s each on one H200.", "r²SCAN single point, with a search for lower electronic states, in the DFT code, 3 runs (109 to 147 atoms): 36 to 67 s each on one H100.", "PBEsol stresses of the perfect crystal, for its lattice, in the DFT code (1 atoms): 4 s on 16 vCPUs (AMD EPYC).", "PBEsol single point, with a search for lower electronic states, in the DFT code, 7 runs (108 to 148 atoms): 22 to 44 s each on one H200.", "RPBE stresses of the perfect crystal, for its lattice, in the DFT code (1 atoms): 5 s on 16 vCPUs (AMD EPYC).", "RPBE single point, with a search for lower electronic states, in the DFT code, 7 runs (108 to 148 atoms): 25 to 43 s each on one H200.", "RPBE single point, with a search for lower electronic states, in the DFT code (108 atoms): 30 s on one H100.", "r²SCAN relaxation, 3 runs (147 to 148 atoms): 18 to 27 s each on one H100.", "r²SCAN relaxation, 8 runs (147 to 148 atoms): 14 to 30 s each on one H200.", "PBEsol single point, with a search for lower electronic states, in the DFT code (147 atoms): 39 s on one H100."]}